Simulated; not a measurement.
{"material": "amorphous SiO₂/largely crystalline HfO₂ with an oxide layer of 50% Ga and 50% Ta", "family": "dipole layers between amorphous silica and largely crystalline hafnia", "design": {"dopant": "Ta", "codopant": "Ga", "share": 50}, "added_cations_1e14_per_cm2": {"Ga": 3.63, "Ta": 3.63}, "method": "Learned potentials made this structure. NEP89 quenched the two films, and PET-MAD relaxed them, and then, with every mass set to 25 u, melted the middle of the stack at 5000 K, held it at 3200 K for 4.5 ps, cooled it to 1400 K in 9 ps and then to 100 K, and relaxed it. r²SCAN at 500 eV (PAW, Γ point, dipole correction) then relaxed it for up to 12 steps, towards 0.12 eV/Å. Atoms tagged 0 stayed where the potentials put them, and those tagged 2 moved as one body. The undoped stacks' and crystalline oxides' values were calculated beforehand in the DFT code, with the same PAW files. A threshold shift is the vacuum step of a blank, which is the same stack with a layer of HfO₂, less this stack's.", "check_against_measurements": "This method missed its check: for six elements, differences between mean shifts were 0.32 V off, where 0.25 was allowed and predicting no change gives 0.44. That supports a large change's direction, and not its size. The other quantities are unchecked. No measured shift was compared for Ga.", "limits": "There is no silicon channel, gate metal or fixed charge, and the layer was put at the interface by hand. The potentials have no explicit long-range electrostatics. PET-MAD's energies favour large dipoles more than r²SCAN's do, so it probably exaggerates differences between layers. The slab's free faces can set its gap. The melt's height is fixed by an assumed volume for each oxide, which the added thickness mostly repeats.", "note": "This is one small glass. Its step scatters from glass to glass by 0.6 to 1.2 V, depending on the layer, so only the mean of many is a prediction. A state's shares are as the DFT code divides it among the atoms, and another division would give other shares.", "zero_of_the_shifts": "The blank only adds HfO₂ to HfO₂, which should shift nothing, yet its vacuum step lies 0.26 ± 0.05 V from that of the stack with no layer, for an unknown cause. So the zero of these shifts is unsure by about that much, and those from the blank were mostly more negative than the measured ones.", "threshold_shift_of_all_cells_V": {"mean": 0.022, "standard_error": 0.058, "cells": 127, "mean_from_the_stack_with_no_layer": 0.29}, "r2SCAN": {"vacuum_step_hafnia_less_silica_eV": -1.76, "slab_gap_eV": 4.132, "highest_filled_state_shares": {"O": 0.94, "Si": 0.0, "Hf": 0.06, "Ta": 0.0, "Ga": 0.0}, "lowest_empty_state_shares": {"O": 0.44, "Si": 0.0, "Hf": 0.38, "Ta": 0.17, "Ga": 0.0}, "threshold_shift_V": 0.085, "largest_force_left_eV_per_angstrom": 0.097, "dopants": {"Ga": {"effective_coordination_number": 3.61, "oxygen_bond_angstrom": 1.834, "share_of_its_oxygens_on_Si": 0.5, "share_of_its_oxygens_on_Hf": 0.5}, "Ta": {"effective_coordination_number": 5.09, "oxygen_bond_angstrom": 1.939, "share_of_its_oxygens_on_Si": 0.48, "share_of_its_oxygens_on_Hf": 0.52}}, "Si_O_Si_bridges": 38, "oxygens_on_one_Si": 20, "O_O_bonds": 0}, "structure_from_the_learned_potentials": {"cell_angstrom": [10.5, 10.5, 29.0], "elements": "O O O Si O O O Si Si Si O O O O Si O O O O O O O O O O Si Si O O O Si Si O Si O O Si O O O Si Si Si O Si O O Si O O O O O O O O Si O Si O O Si Si O Si O Si Si O Si O O O Hf O O Hf O O Hf O O O Hf O O Hf Hf Hf O O Hf Hf O O O Hf Hf O O O O O O O Hf O Hf Hf Hf O O O O O O O Hf O O Hf O O Hf O Hf O O O Hf Hf O Hf O O O O O O O O Hf Hf O O O O Ta O O O O Ga O Ta Ga O Ta Ga O O O O O O Ga Ta O", "tags": "100111011010110110000010100110101110001000001010011100100010110000110111221221111112122221112211212222122111121212221111221121111111212112222121111111111111111111111111", "positions_angstrom": [[6.239, 1.068, 11.232], [8.244, 7.063, 5.064], [1.873, 1.411, 6.883], [1.443, 7.801, 16.616], [0.05, 6.898, 16.627], [2.381, 6.255, 10.077], [1.326, 9.439, 7.152], [7.547, 6.589, 10.848], [9.655, 2.626, 9.462], [7.905, 9.722, 8.359], [3.81, 2.984, 13.901], [9.821, 8.393, 6.342], [0.978, 9.204, 11.673], [3.571, 5.323, 15.188], [4.308, 3.884, 6.272], [8.616, 10.263, 11.789], [5.731, 3.315, 9.952], [9.495, 9.501, 8.689], [7.973, 9.884, 5.149], [5.726, 4.216, 5.549], [7.394, 2.097, 5.416], [3.8, 10.243, 7.378], [9.512, 9.328, 14.15], [7.485, 3.846, 7.466], [7.53, 5.926, 9.354], [7.238, 3.66, 5.853], [0.405, 1.994, 6.633], [0.312, 2.075, 10.382], [8.594, 7.824, 11.033], [1.698, 5.361, 7.619], [5.154, 8.084, 12.076], [2.68, 9.256, 8.0], [3.154, 3.817, 10.315], [2.489, 9.652, 11.134], [8.169, 2.102, 9.884], [7.784, 0.582, 7.479], [1.443, 4.853, 6.089], [3.001, 4.612, 5.578], [0.287, 2.108, 13.234], [8.394, 4.509, 5.074], [8.338, 4.94, 8.324], [3.43, 1.327, 7.273], [1.965, 6.646, 8.558], [0.536, 7.417, 8.615], [7.102, 10.2, 11.231], [4.382, 4.26, 7.876], [9.427, 4.232, 9.31], [0.031, 8.687, 7.745], [7.431, 8.528, 7.321], [2.382, 9.691, 9.528], [3.726, 8.662, 11.501], [6.231, 9.27, 12.212], [0.649, 3.451, 5.996], [0.347, 5.81, 5.285], [7.019, 9.689, 9.679], [4.195, 2.248, 6.185], [9.213, 5.822, 5.6], [9.158, 5.789, 7.227], [4.011, 4.647, 13.762], [9.852, 1.128, 5.752], [3.181, 5.249, 12.509], [8.721, 9.949, 15.426], [8.248, 0.815, 5.925], [3.086, 7.684, 7.94], [8.273, 8.459, 5.906], [10.147, 2.132, 8.028], [2.373, 5.001, 11.117], [4.278, 3.355, 9.237], [3.798, 1.894, 8.745], [6.852, 2.469, 10.758], [10.288, 7.045, 12.949], [5.977, 6.956, 11.2], [9.198, 1.031, 21.66], [5.274, 9.867, 22.361], [7.037, 0.489, 17.574], [4.0, 2.725, 23.558], [5.473, 6.188, 22.048], [3.735, 0.574, 17.588], [9.614, 7.844, 21.262], [2.3, 4.078, 19.951], [5.14, 6.527, 19.842], [2.534, 6.821, 17.497], [1.168, 4.53, 18.249], [2.894, 7.75, 23.305], [9.269, 9.518, 16.886], [1.106, 4.401, 21.865], [5.367, 2.655, 22.018], [7.828, 0.988, 23.196], [0.436, 6.397, 21.848], [0.277, 1.463, 17.632], [8.424, 2.18, 18.909], [8.902, 0.049, 18.522], [2.654, 4.404, 23.168], [3.454, 9.705, 23.753], [8.821, 3.793, 21.289], [7.272, 6.845, 21.015], [0.035, 2.599, 22.125], [7.346, 2.311, 16.582], [6.073, 8.136, 22.85], [6.922, 5.975, 23.546], [3.86, 4.308, 21.523], [6.388, 4.373, 21.641], [3.678, 4.525, 18.442], [8.788, 9.509, 23.158], [1.199, 8.346, 22.395], [8.945, 5.745, 16.764], [1.965, 6.26, 20.317], [10.467, 2.572, 15.047], [7.377, 3.761, 19.687], [8.049, 7.61, 22.72], [7.905, 9.277, 19.611], [9.196, 2.658, 23.678], [7.162, 9.342, 15.401], [1.523, 2.734, 23.73], [1.624, 6.159, 23.609], [1.178, 0.742, 22.19], [5.26, 8.868, 18.617], [6.777, 7.691, 19.199], [5.629, 2.686, 19.924], [9.393, 4.258, 13.92], [10.285, 9.838, 21.597], [3.927, 7.778, 21.647], [5.026, 8.054, 16.171], [5.37, 10.022, 16.895], [6.211, 0.045, 23.936], [4.531, 2.58, 18.204], [0.094, 10.252, 19.657], [1.125, 4.172, 15.695], [0.585, 2.812, 20.132], [3.372, 7.504, 19.503], [10.183, 3.159, 18.395], [1.742, 1.44, 15.273], [7.96, 4.301, 23.043], [8.765, 4.943, 18.664], [6.491, 0.926, 21.632], [2.712, 9.321, 19.725], [7.476, 7.04, 17.407], [6.721, 2.74, 23.526], [9.352, 6.034, 23.056], [3.877, 0.928, 21.682], [4.079, 6.016, 23.567], [1.903, 0.216, 18.588], [2.753, 1.124, 23.329], [2.873, 2.196, 19.325], [2.654, 0.637, 11.779], [8.175, 5.574, 11.991], [1.478, 9.242, 17.314], [2.523, 4.841, 16.751], [5.376, 1.694, 16.236], [7.06, 3.122, 14.811], [9.128, 3.606, 16.521], [7.666, 6.041, 15.061], [10.062, 5.307, 12.545], [4.824, 7.572, 13.565], [9.772, 8.727, 12.329], [6.692, 7.506, 15.627], [6.441, 3.648, 17.781], [7.381, 4.41, 13.565], [1.202, 1.685, 11.818], [7.264, 3.228, 12.111], [2.071, 7.907, 15.124], [4.114, 10.263, 15.006], [0.877, 4.588, 11.543], [3.321, 3.065, 16.561], [8.843, 1.116, 15.428], [3.775, 8.371, 14.805], [3.55, 1.63, 15.223], [5.566, 4.962, 13.492]]}, "structure_after_r2SCAN": {"cell_angstrom": [10.5, 10.5, 29.0], "elements": "O O O Si O O O Si Si Si O O O O Si O O O O O O O O O O Si Si O O O Si Si O Si O O Si O O O Si Si Si O Si O O Si O O O O O O O O Si O Si O O Si Si O Si O Si Si O Si O O O Hf O O Hf O O Hf O O O Hf O O Hf Hf Hf O O Hf Hf O O O Hf Hf O O O O O O O Hf O Hf Hf Hf O O O O O O O Hf O O Hf O O Hf O Hf O O O Hf Hf O Hf O O O O O O O O Hf Hf O O O O Ta O O O O Ga O Ta Ga O Ta Ga O O O O O O Ga Ta O", "tags": "100111011010110110000010100110101110001000001010011100100010110000110111221221111112122221112211212222122111121212221111221121111111212112222121111111111111111111111111", "positions_angstrom": [[6.223, 1.04, 11.211], [8.244, 7.063, 5.064], [1.873, 1.411, 6.883], [1.332, 7.612, 16.39], [-0.071, 6.736, 16.408], [2.344, 6.247, 10.076], [1.326, 9.439, 7.152], [7.52, 6.576, 10.811], [9.652, 2.6, 9.461], [7.905, 9.722, 8.359], [3.829, 2.912, 13.651], [9.821, 8.393, 6.342], [0.931, 9.231, 11.655], [3.638, 5.174, 15.076], [4.308, 3.884, 6.272], [8.586, 10.231, 11.805], [5.758, 3.287, 9.913], [9.495, 9.501, 8.689], [7.973, 9.884, 5.149], [5.726, 4.216, 5.549], [7.394, 2.097, 5.416], [3.8, 10.243, 7.378], [9.401, 9.124, 14.174], [7.485, 3.846, 7.466], [7.513, 5.937, 9.316], [7.238, 3.66, 5.853], [0.405, 1.994, 6.633], [0.322, 2.096, 10.397], [8.549, 7.818, 11.014], [1.698, 5.361, 7.619], [5.149, 8.04, 12.054], [2.68, 9.256, 8.0], [3.187, 3.832, 10.3], [2.468, 9.635, 11.159], [8.175, 2.001, 9.808], [7.784, 0.582, 7.479], [1.443, 4.853, 6.089], [3.001, 4.612, 5.578], [-0.074, 1.784, 13.212], [8.394, 4.509, 5.074], [8.338, 4.94, 8.324], [3.43, 1.327, 7.273], [1.965, 6.646, 8.558], [0.536, 7.417, 8.615], [7.082, 10.17, 11.223], [4.382, 4.26, 7.876], [9.385, 4.206, 9.336], [0.031, 8.687, 7.745], [7.431, 8.528, 7.321], [2.42, 9.671, 9.551], [3.672, 8.616, 11.594], [6.194, 9.247, 12.196], [0.649, 3.451, 5.996], [0.347, 5.81, 5.285], [7.008, 9.669, 9.671], [4.195, 2.248, 6.185], [9.213, 5.822, 5.6], [9.158, 5.789, 7.227], [4.04, 4.568, 13.608], [9.852, 1.128, 5.752], [3.159, 5.286, 12.464], [8.579, 9.747, 15.425], [8.248, 0.815, 5.925], [3.086, 7.684, 7.94], [8.273, 8.459, 5.906], [10.147, 2.132, 8.028], [2.352, 4.975, 11.088], [4.291, 3.35, 9.228], [3.798, 1.894, 8.745], [6.872, 2.404, 10.677], [10.313, 6.999, 12.835], [5.948, 6.951, 11.128], [9.146, 0.79, 21.418], [5.222, 9.626, 22.119], [6.821, 0.328, 17.525], [3.949, 2.484, 23.317], [5.422, 5.947, 21.806], [3.65, 0.35, 17.456], [9.568, 7.614, 21.009], [2.239, 3.861, 19.724], [5.071, 6.235, 19.624], [2.411, 6.654, 17.303], [1.108, 4.35, 18.05], [2.842, 7.509, 23.063], [9.067, 9.363, 16.924], [1.054, 4.16, 21.624], [5.316, 2.414, 21.776], [7.776, 0.747, 22.955], [0.384, 6.156, 21.606], [0.372, 1.502, 17.186], [8.353, 1.999, 18.7], [8.572, -0.153, 18.555], [2.602, 4.162, 22.926], [3.403, 9.464, 23.512], [8.772, 3.559, 21.047], [7.235, 6.546, 20.779], [-0.016, 2.358, 21.883], [7.257, 2.117, 16.4], [6.021, 7.895, 22.608], [6.87, 5.734, 23.304], [3.808, 4.067, 21.281], [6.336, 4.132, 21.4], [3.624, 4.308, 18.212], [8.736, 9.268, 22.917], [1.148, 8.104, 22.154], [8.841, 5.569, 16.529], [1.924, 6.039, 20.107], [10.459, 2.312, 15.053], [7.286, 3.607, 19.465], [7.997, 7.368, 22.478], [7.665, 9.043, 19.632], [9.145, 2.417, 23.436], [7.02, 9.159, 15.343], [1.471, 2.492, 23.489], [1.572, 5.918, 23.368], [1.126, 0.501, 21.948], [5.113, 8.618, 18.511], [6.648, 7.416, 19.012], [5.583, 2.457, 19.694], [9.37, 4.246, 13.894], [10.233, 9.597, 21.355], [3.876, 7.537, 21.405], [4.858, 7.856, 16.085], [5.232, 9.816, 16.755], [6.16, -0.196, 23.694], [4.46, 2.342, 17.99], [-0.055, 10.132, 19.395], [1.134, 3.983, 15.477], [0.535, 2.554, 19.896], [3.306, 7.321, 19.274], [10.113, 3.0, 18.2], [1.773, 1.27, 14.911], [7.908, 4.06, 22.802], [8.691, 4.77, 18.449], [6.439, 0.685, 21.39], [2.506, 9.086, 19.459], [7.354, 6.836, 17.217], [6.67, 2.499, 23.285], [9.3, 5.793, 22.814], [3.826, 0.687, 21.441], [4.027, 5.775, 23.326], [1.765, 0.025, 18.325], [2.701, 0.883, 23.087], [2.822, 2.002, 19.12], [2.592, 0.611, 11.839], [8.146, 5.553, 11.936], [1.342, 9.095, 17.01], [2.5, 4.65, 16.554], [5.31, 1.461, 16.02], [6.981, 2.995, 14.671], [9.064, 3.424, 16.349], [7.556, 5.93, 14.879], [10.046, 5.259, 12.502], [4.924, 7.472, 13.551], [9.736, 8.68, 12.315], [6.488, 7.325, 15.419], [6.359, 3.476, 17.579], [7.393, 4.303, 13.46], [1.006, 1.485, 11.878], [7.391, 3.152, 11.991], [1.98, 7.671, 14.902], [4.046, 10.073, 14.832], [0.879, 4.521, 11.543], [3.289, 2.843, 16.311], [8.7, 0.9, 15.396], [3.671, 8.204, 14.664], [3.567, 1.496, 14.901], [5.581, 4.866, 13.28]]}, "run_times": ["melt and quench of 2 cells with the learned potential PET-MAD, 64 runs (168 atoms): 1,980 to 5,431 s each on 4 vCPUs (AMD EPYC, Intel Xeon).", "r²SCAN relaxation, 128 runs (168 atoms): 87 to 1,129 s each on 16 vCPUs (AMD EPYC, Intel Xeon).", "HSE06 single point, 4 runs (168 atoms): 411 to 964 s each on 16 vCPUs (AMD EPYC, Intel Xeon)."]}